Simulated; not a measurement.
{"material": "monolayer MoSSe (S side down) on Mo(100)", "family": "contacts to monolayer semiconductors", "design": {"channel": "S-down-MoSSe", "contact": "Mo", "face": "(100)"}, "system": "monolayer MoSSe (S side down) on Mo(100)", "channel": "MoSSe (S side down)", "contact": "Mo", "contact_structure": "bcc", "contact_face": "(100)", "method": "One unstrained sheet on a slab of the contact, relaxed in r²SCAN+rVV10 by our DFT code, with 0.1 eV of Gaussian smearing, from a structure that the learned potential PET-MAD had chosen and relaxed. The free sheet's HSE06 band edges, with spin–orbit shifts from r²SCAN in VASP, are placed by the electrostatic potential at the sheet's innermost atoms. The values are the cells' weighted mean.", "check_against_measurements": {"summary": "Against published spectra of 18 monolayers on clean conductors (such as those of Bruix et al.), hole barriers were 0.20 eV off (root mean square, and 0.64 at worst), and the change from one channel to another 0.13 eV off, while three monolayer transistors' electron barriers (Xing et al. and Liu et al.) were 0.16 to 0.63 eV under the calculated ones. The change from one contact to another is much less sure: in those spectra it was 0.23 eV off, no better than predicting no change (0.20), and in devices, mostly of thicker flakes that were calculated as one sheet, it was 0.34 eV off against 0.42, a gain that rests on one laboratory's series, with only 5 of 14 large calculated changes measured at half their size or more. One more measured contact gave no result, as its relaxation didn't settle. A later comparison, with one spectrum each of MoSSe, WSSe, PtTe₂, phosphorene, arsenene and PbI₂ (such as that of Sakano et al.), was worse: their hole barriers were 0.38 eV off (0.73 for phosphorene), and a change of channel 0.41 eV, against 0.73 for predicting none. Beyond those, only the dichalcogenides of Mo and W, PtSe₂, InSe and GaSe were compared. The other properties, the metallic compounds and most of the other contacts weren't.", "properties": {"electron barrier": {"bar": "missed, with an error of 0.23 eV in a change of contact in spectra, against 0.20 for predicting no change, though it met the bar in devices and, over all the spectra, for a change of channel", "least_change_taken_as_resolved": "0.45 eV"}, "hole barrier": {"bar": "missed, with an error of 0.23 eV in a change of contact in spectra, against 0.20 for predicting no change, though it met the bar in devices and, over all the spectra, for a change of channel", "least_change_taken_as_resolved": "0.45 eV"}}, "failed": {"a barrier's change between two contacts, against spectra": "an error in a change of 0.23 eV, against a bar of 0.40 and 0.20 for predicting no change, though it beat that against devices"}}, "limits": "This is an ideal, clean and static contact to an undoped sheet, unlike a metal that is evaporated straight onto one. The free sheet's edges are moved rigidly, which leaves out the contact's screening of the gap and the mixing of their states. Barriers read from transistors can be far lower. Only pure Fe, Co and Ni have spin, and no charge density wave is looked for, though a contact's free top layer can relax into one. The sheet can shift one thin slab's work function by up to about 0.3 eV.", "notes": ["its edges are moved with the potential at its middle, so once carriers enter a band that lies on one side, the barriers can be off by about 0.3 eV"], "caution": "Some of these results are doubtful; see the notes after them.", "definitions": "The electron barrier is the sheet's conduction edge less the Fermi level, and the hole barrier the Fermi level less its valence edge. The spacing is between the two facing planes of atoms. The work of separation parts the two without letting either relax.", "free_sheet": {"structure": "Janus 2H", "lattice_A": [3.237, 3.237], "ionisation_energy_eV": 6.376, "electron_affinity_eV": 4.429}, "values": {"electron_barrier_eV": 0.724, "hole_barrier_eV": 1.223, "work_function_of_slab_underside_eV": 3.908, "vacuum_level_change_on_adding_sheet_eV": 0.375, "rigid_work_of_separation_J_per_m2": 2.927, "spacing_between_outer_planes_A": 2.041}, "cells": [{"contact_thickness": "6 planes", "contact_strains": [0.0296, -0.0273], "area_A2": 108.87, "weight": 0.5, "values": {"electron_barrier_eV": 0.708, "hole_barrier_eV": 1.239, "work_function_of_slab_underside_eV": 3.87, "vacuum_level_change_on_adding_sheet_eV": 0.399, "rigid_work_of_separation_J_per_m2": 2.904, "spacing_between_outer_planes_A": 2.05}, "largest_force_eV_per_A": 0.018, "structure_from_learned_potential": {"cell_A": [[-9.71, 0.0, 0.0], [3.237, -11.212, 0.0], [0.0, 0.0, 27.137]], "symbols": ["Mo", "S", "Se", "Mo", "S", "Se", "Mo", "S", "Se", "Mo", "S", "Se", "Mo", "S", "Se", "Mo", "S", "Se", "Mo", "S", "Se", "Mo", "S", "Se", "Mo", "S", "Se", "Mo", "S", "Se", "Mo", "S", "Se", "Mo", "S", "Se", "Mo", "Mo", "Mo", "Mo", "Mo", "Mo", "Mo", "Mo", "Mo", "Mo", "Mo", "Mo", "Mo", "Mo", "Mo", "Mo", "Mo", "Mo", "Mo", "Mo", "Mo", "Mo", "Mo", "Mo", "Mo", "Mo", "Mo", "Mo", "Mo", "Mo", "Mo", "Mo", "Mo", "Mo", "Mo", "Mo", "Mo", "Mo", "Mo", "Mo", "Mo", "Mo", "Mo", "Mo", "Mo", "Mo", "Mo", "Mo", "Mo", "Mo", "Mo", "Mo", "Mo", "Mo", "Mo", "Mo", "Mo", "Mo", "Mo", "Mo", "Mo", "Mo", "Mo", "Mo", "Mo", "Mo"], "positions_A": [[-13.262, -7.923, 18.438], [-13.121, -6.152, 16.731], [-13.196, -6.05, 20.062], [-14.736, -5.147, 18.31], [-14.809, -3.274, 16.678], [-14.767, -3.342, 20.031], [-16.408, -2.441, 18.394], [-16.45, -0.503, 16.927], [-16.436, -0.564, 20.11], [-9.951, -7.971, 18.445], [-9.901, -6.225, 16.77], [-9.963, -6.101, 20.118], [-11.543, -5.242, 18.352], [-11.54, -3.309, 16.843], [-11.594, -3.327, 19.988], [-13.227, -2.334, 18.323], [-13.234, -0.414, 16.756], [-13.185, -0.551, 20.099], [-14.805, 0.381, 18.45], [-14.862, 2.283, 16.955], [-14.85, 2.3, 20.104], [-6.766, -8.038, 18.421], [-6.682, -6.149, 15.847], [-6.681, -6.093, 19.944], [-8.393, -5.207, 18.398], [-8.317, -3.371, 16.861], [-8.334, -3.344, 20.077], [-9.925, -2.37, 18.389], [-9.947, -0.475, 16.904], [-9.98, -0.517, 20.096], [-11.612, 0.436, 18.419], [-11.654, 2.325, 16.812], [-11.589, 2.282, 20.135], [-8.344, 0.451, 18.459], [-8.363, 2.314, 16.906], [-8.374, 2.324, 20.137], [1.134, -7.134, 14.692], [0.36, -10.212, 14.715], [-0.003, -0.032, 14.582], [-0.917, -3.062, 14.625], [-1.84, -6.074, 14.732], [-2.594, -9.141, 14.632], [-3.884, -2.101, 14.838], [-4.772, -5.069, 14.909], [-5.624, -8.11, 14.667], [-6.759, -0.981, 14.595], [-7.662, -4.12, 14.649], [2.212, -9.171, 13.197], [-1.914, -1.014, 13.233], [-8.679, -2.027, 13.175], [0.146, -5.088, 13.209], [-0.764, -8.163, 13.21], [-4.839, -0.006, 13.238], [-2.78, -4.076, 13.24], [-3.686, -7.149, 13.232], [-4.542, -10.203, 13.184], [-5.73, -3.049, 13.221], [-6.618, -6.109, 13.178], [0.0, 0.0, 11.552], [-0.883, -3.058, 11.552], [-7.65, -4.077, 11.552], [1.177, -7.135, 11.552], [0.294, -10.193, 11.552], [-3.825, -2.039, 11.552], [-1.765, -6.116, 11.552], [-2.648, -9.174, 11.552], [-6.768, -1.019, 11.552], [-4.708, -5.096, 11.552], [-5.591, -8.154, 11.552], [-8.68, -2.039, 10.049], [0.147, -5.096, 10.049], [-6.62, -6.116, 10.049], [2.207, -9.174, 10.049], [-1.913, -1.019, 10.049], [-2.795, -4.077, 10.049], [-0.736, -8.154, 10.049], [-4.855, 0.0, 10.049], [-5.738, -3.058, 10.049], [-3.678, -7.135, 10.049], [-4.561, -10.193, 10.049], [-7.65, -4.077, 8.358], [1.177, -7.135, 8.358], [-5.591, -8.154, 8.358], [0.0, 0.0, 8.358], [-0.883, -3.058, 8.358], [-1.765, -6.116, 8.358], [0.294, -10.193, 8.358], [-3.825, -2.039, 8.358], [-4.708, -5.096, 8.358], [-2.648, -9.174, 8.358], [-6.768, -1.019, 8.358], [-6.62, -6.116, 7.0], [2.207, -9.174, 7.0], [-4.561, -10.193, 7.0], [-8.68, -2.039, 7.0], [0.147, -5.096, 7.0], [-0.736, -8.154, 7.0], [-1.913, -1.019, 7.0], [-2.795, -4.077, 7.0], [-3.678, -7.135, 7.0], [-4.855, 0.0, 7.0], [-5.738, -3.058, 7.0]]}, "structure_after_dft": {"cell_A": [[-9.71, 0.0, 0.0], [3.237, -11.212, 0.0], [0.0, 0.0, 27.137]], "symbols": ["Mo", "S", "Se", "Mo", "S", "Se", "Mo", "S", "Se", "Mo", "S", "Se", "Mo", "S", "Se", "Mo", "S", "Se", "Mo", "S", "Se", "Mo", "S", "Se", "Mo", "S", "Se", "Mo", "S", "Se", "Mo", "S", "Se", "Mo", "S", "Se", "Mo", "Mo", "Mo", "Mo", "Mo", "Mo", "Mo", "Mo", "Mo", "Mo", "Mo", "Mo", "Mo", "Mo", "Mo", "Mo", "Mo", "Mo", "Mo", "Mo", "Mo", "Mo", "Mo", "Mo", "Mo", "Mo", "Mo", "Mo", "Mo", "Mo", "Mo", "Mo", "Mo", "Mo", "Mo", "Mo", "Mo", "Mo", "Mo", "Mo", "Mo", "Mo", "Mo", "Mo", "Mo", "Mo", "Mo", "Mo", "Mo", "Mo", "Mo", "Mo", "Mo", "Mo", "Mo", "Mo", "Mo", "Mo", "Mo", "Mo", "Mo", "Mo", "Mo", "Mo", "Mo", "Mo"], "positions_A": [[-13.307, -7.918, 18.418], [-13.193, -6.141, 16.72], [-13.232, -6.025, 20.02], [-14.824, -5.16, 18.313], [-14.827, -3.284, 16.682], [-14.789, -3.309, 19.985], [-16.43, -2.41, 18.358], [-16.494, -0.488, 16.905], [-16.504, -0.554, 20.096], [-10.049, -7.983, 18.423], [-9.907, -6.257, 16.729], [-10.034, -6.091, 20.078], [-11.588, -5.195, 18.295], [-11.579, -3.296, 16.782], [-11.611, -3.303, 19.955], [-13.216, -2.327, 18.275], [-13.321, -0.378, 16.727], [-13.221, -0.529, 20.038], [-14.882, 0.407, 18.43], [-14.935, 2.292, 16.931], [-14.929, 2.303, 20.11], [-6.877, -7.901, 18.444], [-6.676, -6.134, 15.713], [-6.708, -6.047, 20.059], [-8.391, -5.325, 18.403], [-8.302, -3.46, 16.856], [-8.376, -3.359, 20.014], [-9.967, -2.378, 18.317], [-9.961, -0.448, 16.877], [-10.035, -0.521, 20.03], [-11.656, 0.458, 18.34], [-11.705, 2.419, 16.784], [-11.652, 2.284, 20.093], [-8.391, 0.469, 18.425], [-8.481, 2.393, 16.921], [-8.454, 2.351, 20.107], [1.146, -7.178, 14.661], [0.325, -10.249, 14.698], [0.003, -0.045, 14.569], [-0.871, -3.072, 14.622], [-1.842, -6.076, 14.738], [-2.591, -9.144, 14.605], [-3.891, -2.106, 14.83], [-4.728, -5.071, 14.832], [-5.589, -8.152, 14.618], [-6.765, -0.956, 14.582], [-7.676, -4.093, 14.602], [2.215, -9.191, 13.191], [-1.911, -1.031, 13.224], [-8.68, -2.009, 13.173], [0.135, -5.084, 13.192], [-0.751, -8.171, 13.195], [-4.844, 0.014, 13.224], [-2.789, -4.079, 13.225], [-3.664, -7.158, 13.21], [-4.543, -10.21, 13.184], [-5.742, -3.025, 13.213], [-6.621, -6.119, 13.156], [0.0, 0.0, 11.563], [-0.883, -3.058, 11.563], [-7.65, -4.077, 11.563], [1.177, -7.135, 11.563], [0.294, -10.193, 11.563], [-3.825, -2.039, 11.563], [-1.765, -6.116, 11.563], [-2.648, -9.174, 11.563], [-6.768, -1.019, 11.563], [-4.708, -5.096, 11.563], [-5.591, -8.154, 11.563], [-8.68, -2.039, 10.059], [0.147, -5.096, 10.059], [-6.62, -6.116, 10.059], [2.207, -9.174, 10.059], [-1.913, -1.019, 10.059], [-2.795, -4.077, 10.059], [-0.736, -8.154, 10.059], [-4.855, 0.0, 10.059], [-5.738, -3.058, 10.059], [-3.678, -7.135, 10.059], [-4.561, -10.193, 10.059], [-7.65, -4.077, 8.405], [1.177, -7.135, 8.405], [-5.591, -8.154, 8.405], [0.0, 0.0, 8.405], [-0.883, -3.058, 8.405], [-1.765, -6.116, 8.405], [0.294, -10.193, 8.405], [-3.825, -2.039, 8.405], [-4.708, -5.096, 8.405], [-2.648, -9.174, 8.405], [-6.768, -1.019, 8.405], [-6.62, -6.116, 7.036], [2.207, -9.174, 7.036], [-4.561, -10.193, 7.036], [-8.68, -2.039, 7.036], [0.147, -5.096, 7.036], [-0.736, -8.154, 7.036], [-1.913, -1.019, 7.036], [-2.795, -4.077, 7.036], [-3.678, -7.135, 7.036], [-4.855, 0.0, 7.036], [-5.738, -3.058, 7.036]]}}, {"contact_thickness": "7 planes", "contact_strains": [0.0296, -0.0273], "area_A2": 108.87, "weight": 0.5, "values": {"electron_barrier_eV": 0.74, "hole_barrier_eV": 1.207, "work_function_of_slab_underside_eV": 3.945, "vacuum_level_change_on_adding_sheet_eV": 0.351, "rigid_work_of_separation_J_per_m2": 2.951, "spacing_between_outer_planes_A": 2.032}, "largest_force_eV_per_A": 0.034, "structure_from_learned_potential": {"cell_A": [[-9.71, 0.0, 0.0], [3.237, -11.212, 0.0], [0.0, 0.0, 28.72]], "symbols": ["Mo", "S", "Se", "Mo", "S", "Se", "Mo", "S", "Se", "Mo", "S", "Se", "Mo", "S", "Se", "Mo", "S", "Se", "Mo", "S", "Se", "Mo", "S", "Se", "Mo", "S", "Se", "Mo", "S", "Se", "Mo", "S", "Se", "Mo", "S", "Se", "Mo", "Mo", "Mo", "Mo", "Mo", "Mo", "Mo", "Mo", "Mo", "Mo", "Mo", "Mo", "Mo", "Mo", "Mo", "Mo", "Mo", "Mo", "Mo", "Mo", "Mo", "Mo", "Mo", "Mo", "Mo", "Mo", "Mo", "Mo", "Mo", "Mo", "Mo", "Mo", "Mo", "Mo", "Mo", "Mo", "Mo", "Mo", "Mo", "Mo", "Mo", "Mo", "Mo", "Mo", "Mo", "Mo", "Mo", "Mo", "Mo", "Mo", "Mo", "Mo", "Mo", "Mo", "Mo", "Mo", "Mo", "Mo", "Mo", "Mo", "Mo", "Mo", "Mo", "Mo", "Mo", "Mo", "Mo", "Mo", "Mo", "Mo", "Mo", "Mo", "Mo", "Mo", "Mo", "Mo", "Mo"], "positions_A": [[-7.466, -18.988, 20.034], [-7.524, -17.086, 18.538], [-7.514, -17.07, 21.687], [-9.162, -16.082, 20.022], [-9.017, -14.314, 18.311], [-9.094, -14.206, 21.642], [-10.634, -13.302, 19.89], [-10.71, -11.429, 18.255], [-10.666, -11.497, 21.61], [-4.274, -18.93, 19.999], [-4.316, -17.035, 18.388], [-4.253, -17.088, 21.72], [-5.85, -16.127, 20.028], [-5.793, -14.386, 18.348], [-5.865, -14.259, 21.703], [-7.439, -13.402, 19.93], [-7.442, -11.468, 18.419], [-7.495, -11.485, 21.563], [-9.128, -10.488, 19.9], [-9.134, -8.566, 18.333], [-9.083, -8.708, 21.679], [-1.008, -18.918, 20.041], [-1.029, -17.054, 18.49], [-1.037, -17.047, 21.72], [-2.669, -16.196, 20.007], [-2.567, -14.303, 17.418], [-2.578, -14.248, 21.526], [-4.295, -13.366, 19.983], [-4.216, -11.534, 18.439], [-4.235, -11.5, 21.658], [-5.825, -10.529, 19.966], [-5.847, -8.632, 18.484], [-5.88, -8.677, 21.676], [-2.598, -10.598, 19.973], [-2.639, -8.659, 18.509], [-2.626, -8.723, 21.69], [1.246, -7.16, 16.313], [0.237, -10.26, 16.447], [-0.028, 0.002, 16.218], [-0.966, -3.01, 16.334], [-1.708, -6.083, 16.218], [-2.636, -9.137, 16.183], [-3.887, -2.006, 16.503], [-4.741, -5.054, 16.252], [-5.594, -8.185, 16.17], [-6.782, -1.063, 16.236], [-7.706, -4.088, 16.292], [2.206, -9.17, 14.805], [-1.899, -1.018, 14.815], [-8.682, -2.03, 14.782], [0.12, -5.102, 14.782], [-0.718, -8.162, 14.812], [-4.846, 0.004, 14.79], [-2.806, -4.086, 14.802], [-3.657, -7.142, 14.753], [-4.557, -10.181, 14.744], [-5.738, -3.052, 14.75], [-6.615, -6.11, 14.768], [0.0, 0.0, 13.161], [-0.883, -3.058, 13.161], [-7.65, -4.077, 13.161], [1.177, -7.135, 13.161], [0.294, -10.193, 13.161], [-3.825, -2.039, 13.161], [-1.765, -6.116, 13.161], [-2.648, -9.174, 13.161], [-6.768, -1.019, 13.161], [-4.708, -5.096, 13.161], [-5.591, -8.154, 13.161], [-8.68, -2.039, 11.592], [0.147, -5.096, 11.592], [-6.62, -6.116, 11.592], [2.207, -9.174, 11.592], [-1.913, -1.019, 11.592], [-2.795, -4.077, 11.592], [-0.736, -8.154, 11.592], [-4.855, 0.0, 11.592], [-5.738, -3.058, 11.592], [-3.678, -7.135, 11.592], [-4.561, -10.193, 11.592], [-7.65, -4.077, 10.028], [1.177, -7.135, 10.028], [-5.591, -8.154, 10.028], [0.0, 0.0, 10.028], [-0.883, -3.058, 10.028], [-1.765, -6.116, 10.028], [0.294, -10.193, 10.028], [-3.825, -2.039, 10.028], [-4.708, -5.096, 10.028], [-2.648, -9.174, 10.028], [-6.768, -1.019, 10.028], [-6.62, -6.116, 8.367], [2.207, -9.174, 8.367], [-4.561, -10.193, 8.367], [-8.68, -2.039, 8.367], [0.147, -5.096, 8.367], [-0.736, -8.154, 8.367], [-1.913, -1.019, 8.367], [-2.795, -4.077, 8.367], [-3.678, -7.135, 8.367], [-4.855, 0.0, 8.367], [-5.738, -3.058, 8.367], [-5.591, -8.154, 7.0], [0.0, 0.0, 7.0], [-6.768, -1.019, 7.0], [-7.65, -4.077, 7.0], [1.177, -7.135, 7.0], [0.294, -10.193, 7.0], [-0.883, -3.058, 7.0], [-1.765, -6.116, 7.0], [-2.648, -9.174, 7.0], [-3.825, -2.039, 7.0], [-4.708, -5.096, 7.0]]}, "structure_after_dft": {"cell_A": [[-9.71, 0.0, 0.0], [3.237, -11.212, 0.0], [0.0, 0.0, 28.72]], "symbols": ["Mo", "S", "Se", "Mo", "S", "Se", "Mo", "S", "Se", "Mo", "S", "Se", "Mo", "S", "Se", "Mo", "S", "Se", "Mo", "S", "Se", "Mo", "S", "Se", "Mo", "S", "Se", "Mo", "S", "Se", "Mo", "S", "Se", "Mo", "S", "Se", "Mo", "Mo", "Mo", "Mo", "Mo", "Mo", "Mo", "Mo", "Mo", "Mo", "Mo", "Mo", "Mo", "Mo", "Mo", "Mo", "Mo", "Mo", "Mo", "Mo", "Mo", "Mo", "Mo", "Mo", "Mo", "Mo", "Mo", "Mo", "Mo", "Mo", "Mo", "Mo", "Mo", "Mo", "Mo", "Mo", "Mo", "Mo", "Mo", "Mo", "Mo", "Mo", "Mo", "Mo", "Mo", "Mo", "Mo", "Mo", "Mo", "Mo", "Mo", "Mo", "Mo", "Mo", "Mo", "Mo", "Mo", "Mo", "Mo", "Mo", "Mo", "Mo", "Mo", "Mo", "Mo", "Mo", "Mo", "Mo", "Mo", "Mo", "Mo", "Mo", "Mo", "Mo", "Mo", "Mo", "Mo"], "positions_A": [[-7.527, -18.947, 20.016], [-7.576, -17.061, 18.519], [-7.567, -17.054, 21.702], [-9.183, -16.066, 20.011], [-9.063, -14.296, 18.308], [-9.112, -14.17, 21.61], [-10.692, -13.297, 19.896], [-10.716, -11.429, 18.262], [-10.671, -11.453, 21.574], [-4.295, -18.897, 19.925], [-4.343, -16.934, 18.368], [-4.294, -17.071, 21.676], [-5.931, -16.128, 20.01], [-5.793, -14.398, 18.315], [-5.91, -14.234, 21.662], [-7.469, -13.34, 19.883], [-7.469, -11.444, 18.361], [-7.498, -11.446, 21.539], [-9.106, -10.474, 19.858], [-9.199, -8.519, 18.307], [-9.102, -8.674, 21.619], [-1.036, -18.89, 20.013], [-1.114, -16.972, 18.503], [-1.097, -17.008, 21.698], [-2.748, -16.057, 20.025], [-2.55, -14.292, 17.232], [-2.586, -14.189, 21.624], [-4.279, -13.458, 19.98], [-4.18, -11.592, 18.433], [-4.258, -11.502, 21.596], [-5.853, -10.523, 19.897], [-5.844, -8.594, 18.463], [-5.918, -8.669, 21.616], [-2.6, -10.551, 19.948], [-2.666, -8.628, 18.49], [-2.673, -8.696, 21.686], [1.217, -7.168, 16.291], [0.243, -10.263, 16.441], [0.04, -0.02, 16.22], [-0.978, -3.003, 16.334], [-1.704, -6.092, 16.197], [-2.641, -9.111, 16.17], [-3.816, -1.982, 16.442], [-4.7, -5.103, 16.206], [-5.583, -8.196, 16.155], [-6.809, -1.026, 16.191], [-7.712, -4.138, 16.266], [2.211, -9.185, 14.782], [-1.912, -1.02, 14.782], [-8.69, -2.024, 14.747], [0.13, -5.108, 14.754], [-0.723, -8.146, 14.781], [-4.858, 0.028, 14.761], [-2.79, -4.096, 14.757], [-3.657, -7.154, 14.74], [-4.555, -10.159, 14.729], [-5.741, -3.061, 14.709], [-6.609, -6.134, 14.744], [0.0, 0.0, 13.162], [-0.883, -3.058, 13.162], [-7.65, -4.077, 13.162], [1.177, -7.135, 13.162], [0.294, -10.193, 13.162], [-3.825, -2.039, 13.162], [-1.765, -6.116, 13.162], [-2.648, -9.174, 13.162], [-6.768, -1.019, 13.162], [-4.708, -5.096, 13.162], [-5.591, -8.154, 13.162], [-8.68, -2.039, 11.605], [0.147, -5.096, 11.605], [-6.62, -6.116, 11.605], [2.207, -9.174, 11.605], [-1.913, -1.019, 11.605], [-2.795, -4.077, 11.605], [-0.736, -8.154, 11.605], [-4.855, 0.0, 11.605], [-5.738, -3.058, 11.605], [-3.678, -7.135, 11.605], [-4.561, -10.193, 11.605], [-7.65, -4.077, 10.033], [1.177, -7.135, 10.033], [-5.591, -8.154, 10.033], [0.0, 0.0, 10.033], [-0.883, -3.058, 10.033], [-1.765, -6.116, 10.033], [0.294, -10.193, 10.033], [-3.825, -2.039, 10.033], [-4.708, -5.096, 10.033], [-2.648, -9.174, 10.033], [-6.768, -1.019, 10.033], [-6.62, -6.116, 8.422], [2.207, -9.174, 8.422], [-4.561, -10.193, 8.422], [-8.68, -2.039, 8.422], [0.147, -5.096, 8.422], [-0.736, -8.154, 8.422], [-1.913, -1.019, 8.422], [-2.795, -4.077, 8.422], [-3.678, -7.135, 8.422], [-4.855, 0.0, 8.422], [-5.738, -3.058, 8.422], [-5.591, -8.154, 7.04], [0.0, 0.0, 7.04], [-6.768, -1.019, 7.04], [-7.65, -4.077, 7.04], [1.177, -7.135, 7.04], [0.294, -10.193, 7.04], [-0.883, -3.058, 7.04], [-1.765, -6.116, 7.04], [-2.648, -9.174, 7.04], [-3.825, -2.039, 7.04], [-4.708, -5.096, 7.04]]}}], "notes_on_the_results": {"notes": ["in the first cell, the atoms of the sheet's lowest plane lie from 1.04 to 2.26 Å over the contact's top plane, and the barriers are means over places that differ by up to 0.44 eV", "in the second cell, the atoms of the sheet's lowest plane lie from 0.97 to 2.25 Å over the contact's top plane, and the barriers are means over places that differ by up to 0.45 eV", "the sheet is polar, so its ionisation energy and affinity are those of the side that faces the contact; on the free sheet's far side the vacuum level differs from that side's by −0.74 eV, in r²SCAN", "a bond in the sheet has changed by over 10%, so the barriers only say where the free sheet's edges would lie"]}, "run_times": ["starting structure from the learned potential PET-MAD, 2 runs (102 to 113 atoms): 64 to 70 s each on 16 vCPUs (AMD EPYC).", "r²SCAN+rVV10 relaxation in our DFT code, 2 runs (102 to 113 atoms): 1,129 to 1,208 s each on 60 vCPUs (AMD EPYC, Intel Xeon).", "r²SCAN+rVV10 single point in our DFT code, 2 runs (102 to 113 atoms): 172 to 240 s each on 60 vCPUs (AMD EPYC).", "r²SCAN+rVV10 single points on the whole and its two parts in our DFT code, 2 runs (102 to 113 atoms): 231 to 234 s each on 60 vCPUs (AMD EPYC)."]}